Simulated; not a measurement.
{"formula": "CaZnO2", "space_group": "Pna2_1", "property": "point defect", "of": {"defect": "Cl on O's site", "site": ["O", "4a", 0.1031, 0.1405, 0.4508]}, "method": {"name": "r²SCAN supercell at one k-point, searched from several starting structures in PBEsol, relaxed in VASP, given its energies by single points in our DFT code, corrected for its size, and set against HSE06's band edges", "program": "VASP 6.6.1 for the supercells' structures, with our DFT code for their energies, our DFT code for the band edges and the permittivity, and pydefect 0.10.1 for the correction", "known_error": "Twenty donors' levels were 0.15 eV from measured ones on average, but the seven deeper than 0.1 eV were 0.4 off and the worst 1.4; formation energies were 0.5 eV off for Schottky and Frenkel pairs, nearly all in halides, and a like calculation of neutral oxygen vacancies was 0.8 eV off. All those tests but the oxygen vacancies' had VASP's energies for the supercells, and not our DFT code's. The cells weren't relaxed again in our DFT code, which would usually change the energies only slightly."}, "notes": ["Charges from +1 to −1 were calculated, in a supercell of 64 atoms whose images lie 10.3 Å apart. There, at one mean-value k-point, away from Γ, VASP relaxed twelve defect structures with PBEsol, and then, with r²SCAN, the best at each charge that the defect held. A relaxation stops, often at its first step in the second functional, once it is predicted to gain under 4 meV more in the first or 8 meV in the second, and that gain is counted. One that runs out of steps may have up to 50 meV left. The size correction (after Kumagai and Oba) uses a static permittivity of 7.2 to 11.1 by axis. Of two sites it is on the one that is lowest at a charge of +1, by 0.36 eV in PBEsol. Its other charges were started only there, and on another site its levels may differ.", "The remaining notes are on the crystal's structure and ground state.", "The gap in r²SCAN is typically 20 to 30% too narrow, by our tests."], "caution": "Some of these results are doubtful; see the notes after them.", "values": {"host_band_gap_eV": 3.84, "stable_charges": [1, 0], "transition_levels": [{"charges": "+1/0", "above_valence_band_eV": 3.77, "below_conduction_band_eV": 0.07, "kind": "shallow donor"}], "formation_energy_with_fermi_level_at_valence_band_top_eV": {"+1": -1.95, "0": 1.83}, "formation_energy_with_fermi_level_in_mid_gap_eV": -0.03, "growth_for_these_energies": {"favours_the_defect": "most", "chemical_potentials_from_elements_at_0_K_eV": {"Cl": -2.57, "O": -3.27}, "in_equilibrium_with": ["the phases into which the crystal would decompose, in its place", "elemental Zn", "solid CaO from the Materials Project", "solid ZnO from the Materials Project", "solid Ca₄OCl₆ from the Materials Project"]}}, "structure": {"cell": {"a": 6.136, "b": 7.158, "c": 5.151}, "sites": [["Ca", "4a", 0.1047, 0.1218, 0], ["Zn", "4a", 0.0729, 0.6293, 0.019], ["O", "4a", 0.047, 0.6073, 0.4016], ["O", "4a", 0.1031, 0.1405, 0.4508]], "relaxed_in": "r²SCAN", "starting_structure": "a calculated one from the Alexandria database"}, "ground_state": {"method": "r²SCAN", "program": "our DFT code", "energy_above_hull_meV_per_atom": 91, "magnetic_order": "none"}, "notes_on_the_results": {"notes": ["Aligned by the mean electrostatic potential, HSE06's valence-band top lies 0.80 eV below r²SCAN's, and its conduction-band bottom 0.34 eV above r²SCAN's, whose gap is 2.71 eV with the supercell's settings. Unless it is said below, a deep level stays put while those edges move, so its depth changes by that edge's shift.", "The formation energies and levels are from single points in our DFT code with r²SCAN, at the same k-point, on the structures that VASP relaxed: the perfect cell's and the defect's at charges of +1 and −1. The elements' energies are our DFT code's too, as the chemical potentials are. The structures, the spins, the orbitals that decide which states count and the band masses are VASP's. So are r²SCAN's own gap and band edges above.", "The level (+1/0) is shallow: no deeper state of its electron was found by a search that began in PBEsol, and a hydrogen-like model with a calculated band mass of 0.38 free-electron masses binds it by roughly 0.069 eV.", "At a charge of +1, it has 2 Zn at 2.46 Å and 3 Ca at 2.66 to 2.98 Å, where O had 2 Zn at 2.01 Å and 3 Ca at 2.28 to 2.83 Å.", "These energies put the crystal 91 meV per atom above its competing phases of other formulas, so it is taken as level with them, which narrows the chemical potentials' range or fixes them.", "At a charge of −1 the extra electrons spread widely from each of the search's usual starting structures that settled in PBEsol, whose conduction band lies too low. So four distorted starting structures were relaxed again at a k-point where that band lies 0.73 eV higher. The lowest structure that kept those electrons localised was relaxed in r²SCAN at the usual k-point, and kept them there too.", "With the Fermi level at the valence-band top, the formation energy is 6.67 eV at a charge of −1. By these runs that charge is never stable, and in a larger cell the defect may not keep it.", "Cl₂ and O₂ are taken as no richer than at 1000 K and 1 bar, and all else is at 0 K. With the Fermi level less than 1.95 eV above the valence-band top its energy is below zero, so it would form until it had pushed the Fermi level back. No growth is in equilibrium with so unstable a crystal. Its own atoms' chemical potentials are on average 0.09 eV higher than those that are used, and one element's may be many times that, which would shift the formation energies, but not the levels. The supercell's shape and volume were held, and the strain around this Cl reaches its images, so the formation energies may be too high or too low.", "Only the nearest neighbours are listed, so longer bonds may be left out. HSE06 often makes so wide a gap too narrow, by a few tenths of an eV or, in the widest, by over 2 eV, so levels may lie further from one edge or both than is given, and one just inside the true gap may be missed. The edges' error also passes into the formation energies of charged states, and of those with a shallow or localised carrier.", "The remaining notes are on the crystal's structure and ground state.", "Another structure of this formula, one built by analogy with a form of SrZnO₂, in space group Pnma, lies 57 meV per atom below the crystal."]}, "run_times": {"this_property": ["Our DFT code, r²SCAN single point (16 atoms, 48 k-points): 12 s on 4 vCPUs (AMD EPYC).", "Our DFT code, HSE06 single point with band energies (16 atoms, 54 k-points, bands at 1 k-point): 81 s on 16 vCPUs (AMD EPYC).", "Our DFT code, r²SCAN single point with band energies (16 atoms, 96 k-points, bands at 4 k-points): 17 s on 4 vCPUs (AMD EPYC).", "Our DFT code, r²SCAN DFPT Γ-point phonons, permittivity and Born charges with their ground state (16 atoms, 72 k-points, further k-points of its own for the field's response): 51 s on 16 vCPUs (AMD EPYC).", "pydefect, finite-size charge corrections, 12 runs: 2 to 3 s each on 4 vCPUs, summing to 25 s.", "Our DFT code, r²SCAN single point, 3 runs (64 atoms, 1 k-point): from 54 s to 57 s (both of those: charged cell) on 4 vCPUs (Intel Xeon), summing to 2.8 min.", "Its runs, timed or not, include those on the perfect crystal, and any on an element, but not those behind its hull of competing phases."]}}